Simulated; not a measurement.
{"formula": "MgMn2F6", "space_group": "P4_2/mnm", "property": "lattice thermal conductivity", "of": {"temperature_K": 300}, "method": {"name": "the phonons' Boltzmann equation with three-phonon, four-phonon and isotope scattering but none by spins, and wave-like tunnelling between branches, on forces from r²SCAN+U", "program": "The DFT code, phono3py 4.13 and FourPhonon 1.3, with our own scripts for the force constants", "known_error": "In our test of r²SCAN near 300 K on 44 crystals that are bonded in three dimensions, it lay typically 13% above single crystals' measured values and 50% above polycrystals', and one in ten was off by a factor of 2. None of those was a metal or a magnet, or held hydrogen."}, "notes": ["The crystal is taken as perfectly ordered, and any mixing of its elements on one kind of site, as in a solid solution, would usually lower the conductivity, and greatly if their masses differ widely.", "The conductivity is a mean over directions, for the perfect lattice as it is at 0 K, whether or not that survives to this temperature.", "The force constants were fitted to the forces in 66 randomly displaced supercells, with Born charges found by perturbation theory with PBEsol+U, on the crystal as relaxed in that, with a U of 3.9 eV on Mn.", "The forces are those of the antiferromagnetic state that was calculated, at 0 K. Heat that the spins carry is left out, and so is their scattering of phonons. That scattering would lower the lattice's part, above all where the spins are disordered. In our test at 300 K, MnF₂, MnO and MnTe, and NiO and Fe₂O₃ with a U, came out at 0.7 to 1.4 times their measured conductivities, but Cr₂O₃ at 3.4 times.", "The strongest bonds set the cubic forces' share, which says little of a loosely held atom.", "The carriers' medians are weighted by the heat that each mode carries, and that of the free path needn't be the product of the other two. These medians follow whichever modes still carry the heat, so more scattering can raise them.", "Branches are counted from the lowest at each wavevector.", "The phonons' mesh has 405 wavevectors, and a listed mode's share of the heat is that of all its equivalent wavevectors together. The modes nearest Γ also stand for the longer waves that the mesh misses, so their shares, and those of the lowest frequencies, depend on the mesh.", "Tunnelling between branches is in the conductivity, and is left out of the shares of the heat and of the medians.", "An element's sites are numbered in the order in which the structure lists them.", "The heat capacity and the diffusivity too are the vibrations' alone.", "Wavevectors q are in the reciprocal axes of the conventional cell.", "The remaining notes are on the crystal's structure and ground state.", "In our tests on five chlorides and bromides, the gap in r²SCAN with a U was up to 1.5 eV too narrow. We have tested no fluoride, whose gap may be several eV too narrow.", "r²SCAN+U can choose the wrong magnetic order, or give one to a crystal that really has none."], "structure": {"cell": {"a": 4.803, "c": 9.665}, "sites": [["Mg", "2a", 0, 0, 0], ["Mn", "4e", 0, 0, 0.3338], ["F", "4f", 0.2934, 0.2934, 0], ["F", "8j", 0.3091, 0.3091, 0.3423]], "relaxed_in": "r²SCAN+U (U = 1.7 eV on Mn)", "starting_structure": "a guess, made by putting other elements into another crystal's structure, and relaxing or resizing it with learned potentials"}, "values": {"conductivity_W_per_m_K": 6.7, "conductivity_by_axis_W_per_m_K": {"a": 6.3, "b": 6.3, "c": 7.5}, "isotopically_pure_conductivity_W_per_m_K": 6.7, "conductivity_in_100_nm_grains_W_per_m_K": 5.2, "conductivity_by_axis_within_one_100_nm_grain_W_per_m_K": {"a": 5.0, "b": 5.0, "c": 5.7}, "frequency_below_which_heat_is_carried_in_100_nm_grains_cm-1": {"50%": 87, "90%": 215}, "percent_of_heat_by_the_lowest_three_branches_in_100_nm_grains": 49, "lattice_thermal_diffusivity_mm2_per_s": 2.3, "isochoric_heat_capacity_MJ_per_m3_K": 2.86, "heat_carriers": {"median_free_path_nm": 19, "median_speed_km_per_s": 3.0, "median_lifetime_ps": 5.7, "percent_of_heat_capacity_that_carries_half_the_heat": 1.7}, "frequency_below_which_heat_is_carried_cm-1": {"50%": 76, "90%": 203}, "percent_of_heat_by_frequency_cm-1": {"0 to 50": 31, "50 to 100": 36, "100 to 150": 15, "150 to 200": 7, "200 to 250": 6, "250 to 300": 2, "over 300": 3}, "percent_of_heat_by_branch": {"1": 25, "2": 18, "3": 15, "4": 5, "5": 4, "6": 2, "7 to 54": 31}, "modes_that_carry_the_most_heat": [{"branch": 3, "at": "q = (0, 0, 1/5)", "equivalent_wavevectors": 2, "frequency_cm-1": 48, "speed_km_per_s": 6.9, "lifetime_ps": 28, "percent_of_heat": 3.4}, {"branch": 3, "at": "q = (1/9, 0, 1/5)", "equivalent_wavevectors": 8, "frequency_cm-1": 64, "speed_km_per_s": 6.1, "lifetime_ps": 9.3, "percent_of_heat": 3.3}, {"branch": 3, "at": "q = (1/9, 0, 0)", "equivalent_wavevectors": 4, "frequency_cm-1": 43, "speed_km_per_s": 5.4, "lifetime_ps": 18, "percent_of_heat": 3.2}, {"branch": 1, "at": "q = (1/9, 0, 1/5)", "equivalent_wavevectors": 8, "frequency_cm-1": 32, "speed_km_per_s": 3.0, "lifetime_ps": 34, "percent_of_heat": 3.0}, {"branch": 1, "at": "q = (1/9, 0, 0)", "equivalent_wavevectors": 4, "frequency_cm-1": 23, "speed_km_per_s": 3.0, "lifetime_ps": 48, "percent_of_heat": 2.5}, {"branch": 2, "at": "q = (1/9, 0, 1/5)", "equivalent_wavevectors": 8, "frequency_cm-1": 41, "speed_km_per_s": 4.0, "lifetime_ps": 13, "percent_of_heat": 1.9}, {"branch": 1, "at": "q = (2/9, 1/9, 0)", "equivalent_wavevectors": 8, "frequency_cm-1": 48, "speed_km_per_s": 5.1, "lifetime_ps": 9.8, "percent_of_heat": 1.9}, {"branch": 1, "at": "q = (2/9, 1/9, 1/5)", "equivalent_wavevectors": 16, "frequency_cm-1": 48, "speed_km_per_s": 3.5, "lifetime_ps": 11, "percent_of_heat": 1.9}], "heat_capacity_weighted_anharmonic_linewidth_percent_of_frequency": 2.5, "cubic_forces_at_classical_thermal_displacements_percent_of_harmonic": 22, "four_phonon_percent_of_heat_carrying_phonons_scattering": 11, "tunnelling_percent_of_conductivity": 10}, "ground_state": {"method": "r²SCAN+U", "program": "dft", "energy_above_hull_meV_per_atom": 6, "magnetic_order": "antiferromagnetic"}, "notes_on_the_results": {"notes": ["The conductivity would be 12% higher without four-phonon scattering, and unchanged in the relaxation-time approximation.", "Our own correction for the longest sound waves, which phono3py's mesh samples poorly, gives 10% of the conductivity.", "The grains' walls are taken to scatter every phonon. The conductivity in grains includes 0.66 W/(m K) of tunnelling, which was calculated again with the walls' scattering added to the modes' widths. The values by axis within one grain include tunnelling.", "Tunnelling isn't calculated again for the mean values without four-phonon scattering and with one isotope of each element, but is held at 0.65 W/(m K).", "By the fitted force constants, the lowest optical mode at Γ is 58 cm⁻¹, moving the atoms mostly perpendicular to c, with 100% of its kinetic energy on F (65% on F2 and 35% on F1); and the lowest mode of the waves that double the cell, at Z, is 50 cm⁻¹, moving the atoms mostly perpendicular to c, with 49% of its kinetic energy on Mn and 42% on F (29% on F2 and 13% on F1). A mode can be low because its atoms are heavy, so these shares needn't show which atom is held most loosely.", "A separate calculation of its harmonic spectrum, by frozen waves, found no imaginary mode at its own wavevectors."]}, "run_times": {"this_property": ["Drawing of randomly displaced supercells: 2 s on 4 vCPUs (AMD EPYC).", "r²SCAN+U single point, 70 runs (spin-polarised): from 8 s (54 atoms, 2×2×2 k-mesh) to 47 s (90 atoms, 2×2×2 k-mesh) on 16 vCPUs (AMD EPYC), summing to 25 min.", "PBEsol+U single point, 2 runs (18 atoms, spin-polarised): 13 s (75 k-points) and 22 s (192 k-points) on 4 vCPUs (AMD EPYC).", "PBEsol+U relaxation (18 atoms, 75 k-points, spin-polarised, 4 steps): 11 s on 16 vCPUs (AMD EPYC).", "PBEsol+U single point with band energies, 3 runs (18 atoms, 192 k-points, spin-polarised): from 10 s (bands at 20 k-points) to 19 s (bands at 66 k-points) on 16 vCPUs (AMD EPYC), summing to 40 s.", "PBEsol+U DFPT permittivity and Born charges with their ground state (18 atoms, 75 k-points, further k-points of its own for the field's response, spin-polarised): 33 s on 16 vCPUs (AMD EPYC).", "phono3py and FourPhonon, phonon Boltzmann transport with three-phonon scattering and randomly sampled four-phonon processes, after a fit of force constants to given forces (18 atoms, 405 three-phonon q-points): 2.8 min on 16 vCPUs (AMD EPYC).", "Together these used 7.7 vCPU-hours."]}}